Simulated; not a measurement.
{"formula": "SrHf0.125Zr0.875O3", "space_group": "I4/mcm", "property": "random alloy", "of": {"alloy": "SrHf1-xZrxO3", "x": 0.875}, "method": {"name": "r²SCAN on a special quasirandom cell of 120 atoms, at 0 K and without the entropy of mixing; the gap is HSE06's without spin–orbit coupling, self-consistent on one k-point, plus what a dense mesh adds in the end members, and with degenerate band edges averaged", "program": "The DFT code, and icet 4.0 for the arrangement", "known_error": "In our tests on crystals other than halides to which it gave 4 to 6 eV, HSE06 missed 14 measured band gaps by 0.4 eV on average, nearly always too narrow, and 28 edges of absorption by as much, either way."}, "notes": ["In our tests two codes' mixing energies differed by up to 1.3 meV per atom, which here would be 0.06 eV in the interaction parameter.", "The cell holds only 3 Hf atoms, so it is a rough stand-in for a random alloy.", "The distances are means over each shared site's 6 nearest atoms in the structure that is given, and leave out any bond that the cell has formed since.", "The formation energy is relative to fcc Sr (ferromagnetic in r²SCAN, unlike the real metal; the moments lower that metal by about 8 meV per Sr atom), ω-Zr (lower in r²SCAN than its usual form), hcp Hf and O₂ molecules.", "Coordinates of k are in the reciprocal axes of the conventional cell."], "caution": "Some of these results are doubtful; see the notes after them.", "values": {"band_gap_eV": 5.35, "band_gap_with_spin_orbit_eV": 5.23, "gap_type": "indirect", "valence_top_at": "zone-boundary point k = (0.5, 0.5, 0)", "conduction_bottom_at": "Γ", "least_direct_gap_eV": 5.54, "bowing_at_this_x_eV": null, "end_members_gaps_in_this_structure_eV": {"SrHfO3": 5.72, "SrZrO3": 5.22}, "mixing_energy_meV_per_atom": -4.8, "interaction_parameter_eV_per_shared_site": -0.22, "formation_energy_eV_per_atom": -3.595, "density_g_per_cm3": 5.68, "volume_Å3_per_atom": 13.89, "volume_above_vegards_law_percent": 0.0, "mean_lengths_of_the_given_structures_bonds_Å": {"Hf–O": 2.08, "Zr–O": 2.1}}, "structure": {"cell": {"a": 5.806, "c": 8.245}, "sites": [["Sr", "4b", 0, 0.5, 0.25], [{"Hf": 0.125, "Zr": 0.875}, "4c", 0, 0, 0], ["O", "4a", 0, 0, 0.25], ["O", "8h", 0.2074, 0.7074, 0]], "relaxed_in": "r²SCAN", "starting_structure": "one between the relaxed SrHfO3 and SrZrO3, both begun in the structure of SrHfO3, which is a calculated one from the Materials Project"}, "ground_state": {"method": "r²SCAN", "program": "dft", "energy_above_hull_meV_per_atom": 5}, "notes_on_the_results": {"notes": ["The cell didn't keep the structure that is given, since the atoms of one kind of site moved 0.37 Å together, so its values are those of a distorted form.", "The conduction bottom is the mean of levels that lie up to 0.24 eV apart in this cell.", "The gap with spin–orbit coupling is HSE06's, less the 0.12 eV that the coupling takes from r²SCAN's gap in this cell.", "The bowing has no value, since the cell left the end members' symmetry. Taken as they stand, the gaps would give −0.57 eV.", "By a learned potential, SrHfO3 would distort in this structure and gain 4 meV per atom. Its energy and volume leave that out, while the alloy's cell was free to distort, so the mixing energy may be too low, and the departure from Vegard's law may be the distortion's.", "By a learned potential, SrZrO3 would distort in this structure and gain 6 meV per atom. Its energy and volume leave that out, while the alloy's cell was free to distort, so the mixing energy may be too low, and the departure from Vegard's law may be the distortion's.", "Among measured and predicted phases the hull is of SrZrO3 (Pnma) and SrHfO3 (Pnma), and lies 10 meV per atom below the end members in this structure, from which the mixing energy is taken.", "The structure is the supercell's average, in SrHfO3's symmetry, and the atoms lie up to 0.38 Å from its sites. A learned potential took the relaxation's first steps, and DFT finished it."]}, "run_times": {"this_property": ["r²SCAN single point, 3 runs (10 atoms): from 6 s (75 k-points) to 22 s (75 k-points, spin-polarised) on 4 vCPUs, summing to 44 s.", "r²SCAN relaxation (10 atoms, 75 k-points, 5 steps): 9 s on 4 vCPUs (Intel Xeon Platinum 8488C).", "r²SCAN single point with band energies, 2 runs (10 atoms, 75 k-points): 4 s (bands at 17 k-points) and 6 s (bands at 60 k-points) on 4 vCPUs (AMD EPYC 9R45).", "r²SCAN+SOC single point with band energies, 2 runs (10 atoms, 75 k-points): 19 s (bands at 10 k-points) and 26 s (with a search for the band edges over many further k-points) on 4 vCPUs (Intel Xeon).", "The learned potential PET-MAD, first guess at the structure, which DFT may not use (10 atoms): 14 s on 4 vCPUs (AMD EPYC).", "r²SCAN single point, 4 runs (10 atoms): from 7 s (75 k-points, spin-polarised) to 9 s (96 k-points) on 4 vCPUs, summing to 31 s.", "r²SCAN relaxation (10 atoms, 75 k-points, 5 steps): 7 s on 4 vCPUs (Intel Xeon).", "r²SCAN relaxation (120 atoms, 2×2×2 k-mesh, 8 steps): 2.0 min on 16 vCPUs (Intel Xeon).", "r²SCAN single point with band energies, 5 runs (10 atoms): from 4 s (75 k-points, bands at 6 k-points) to 12 s (75 k-points, bands at 60 k-points) on 4 vCPUs (Intel Xeon), summing to 32 s.", "r²SCAN single point with band energies (120 atoms, 1 k-point, bands at 7 k-points): 75 s on 16 vCPUs (Intel Xeon).", "The learned potential PET-MAD, relaxations of the shaken end members, with the choice of their supercell (120 atoms): 4.7 min on 4 vCPUs (AMD EPYC).", "HSE06 single point with band energies, 4 runs (10 atoms, bands at 3 k-points): from 15 s (75 k-points) to 22 s (12 k-points) on 16 vCPUs (Intel Xeon), summing to 68 s.", "icet and the learned potential PET-MAD, search for a special quasirandom structure, and its relaxation to start DFT from (120 atoms): 45 s on 4 vCPUs (AMD EPYC).", "r²SCAN+SOC single point with band energies, 2 runs (10 atoms, 12 k-points, bands at 3 k-points): 11 to 12 s each on 4 vCPUs (Intel Xeon).", "r²SCAN+SOC single point with band energies (120 atoms, 1 k-point, bands at 2 k-points): 2.8 min on 16 vCPUs (Intel Xeon).", "HSE06 single point with unfolded bands (120 atoms, 1 k-point, bands at 3 k-points): 47 min on 16 vCPUs (Intel Xeon).", "Together these used 15 vCPU-hours.", "Of these, the runs added for a random alloy's supercell (methods run: r²SCAN, a learned potential, HSE06, r²SCAN+SOC) used 15 vCPU-hours.", "A calculation may also rest on runs that weren't added for it.", "Its runs, timed or not, include those on its pure end members."]}}